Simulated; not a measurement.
{"formula": "Ni3Pt2Zn4", "space_group": "C2/m", "property": "plasma frequency and Fermi velocity", "method": {"name": "r²SCAN", "program": "The DFT code and BoltzTraP2 26.3.1", "known_error": "In our tests on 28 metals, its plasma frequencies missed the measured ones by 13% in the median and were mostly too high, most of all in the magnets Fe and FeSn, at 1.7 and 2.6 times the measured."}, "notes": ["BoltzTraP2 interpolated the bands from 4016 irreducible k-points. The sums over the Fermi surface are at 300 K, without spin–orbit coupling. The plasma frequency is Drude's, unscreened. All electrons are taken to have one mean free path λ, which isn't calculated. Correlations that make electrons heavier are left out."], "structure": {"cell": {"a": 8.058, "b": 3.791, "c": 7.801, "beta": 106.24}, "sites": [["Ni", "2a", 0, 0, 0], ["Ni", "4i", 0.338, 0, 0.4459], ["Pt", "4i", 0.3266, 0, 0.775], ["Zn", "4i", 0.0123, 0, 0.3421], ["Zn", "4i", 0.3374, 0, 0.1121]], "relaxed_in": "r²SCAN", "starting_structure": "a calculated one from the Alexandria database"}, "values": {"plasma_frequency_eV": 5.04, "rms_fermi_velocity_1e5_m_per_s": 5.17, "resistivity_times_mean_free_path_1e-16_ohm_m2": 11.4, "lowest_plasma_frequency_eV": 4.62, "highest_plasma_frequency_eV": 5.76, "resistivity_times_mean_free_path_along_best_axis_1e-16_ohm_m2": 9.45, "resistivity_times_mean_free_path_along_worst_axis_1e-16_ohm_m2": 13.2}, "ground_state": {"method": "r²SCAN", "program": "dft", "energy_above_hull_meV_per_atom": 60, "magnetic_order": "none"}, "notes_on_the_results": {"notes": ["The plasma frequency is 5.76 eV at 18° from a, 4.66 at 18° from the normal to the ab plane and 4.62 along b, with a root mean square of 5.04. On their own k-mesh, these sums have 0.46 states per eV and atom at the Fermi level.", "The resistivity times λ is 9.45 × 10⁻¹⁶ Ω m² at 13° from [10−1], 12.1 at 14° from [101] and 13.2 along b, with a harmonic mean of 11.4."]}, "run_times": {"this_property": ["r²SCAN single point with band energies, 9 runs (9 atoms, 384 k-points): from 12 s (bands at 180 k-points) to 23 s (bands at 1,339 k-points) on 16 vCPUs (AMD EPYC), summing to 2.6 min.", "BoltzTraP2, band interpolation and Boltzmann transport, 3 runs (9 atoms, 6 bands): from 11 s (180 irreducible k-points) to 18 s (1,363 irreducible k-points) on 4 vCPUs (AMD EPYC), summing to 41 s.", "BoltzTraP2, band interpolation and Boltzmann transport (9 atoms, 6 bands, 4,016 irreducible k-points): 40 s on 32 vCPUs (Intel Xeon).", "Together these used 65 vCPU-minutes."]}}